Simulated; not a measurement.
{"formula": "K2PtTe2", "space_group": "Immm", "property": "Seebeck coefficient against doping and temperature", "of": {"carriers": "electrons"}, "method": {"name": "Boltzmann equation at a constant relaxation time, on HSE06's bands with spin–orbit coupling", "program": "The DFT code and BoltzTraP2 26.3.1", "known_error": "In our tests on 16 doped crystals with gaps under 1 eV in r²SCAN, it missed 66 measured coefficients by 20 μV/K in the median, and nine in ten by under 70. Our tests had bands that were fitted to HSE06's levels at fewer k-points."}, "notes": ["Each mass is that of one parabolic band with as many electrons and the same conductivity or Seebeck coefficient.", "While one sign of carrier conducts, the coefficient depends on how the relaxation time changes with energy, and not on its length. The second set of values has scattering in proportion to the density of states, which in doped crystals missed measurements by more, nearly always falling short, and sometimes had the wrong sign.", "The highest power factor is sought among the dopings of 10¹⁷ to 10²¹ per cm³ that give the coefficient the carriers' own sign, and leave the Fermi level within 0.5 eV of the gap.", "Doping only moves the Fermi level in the static crystal's bands, which is crude at 10²¹ per cm³. Phonon drag and polarons are left out, and whether the crystal can be so doped or so heated isn't calculated.", "The remaining notes are on the crystal's structure and ground state.", "Without spin–orbit coupling, a narrow gap in r²SCAN+rVV10 of a compound of Sb, Te, Hg or Tl can be too wide as well as too narrow."], "caution": "Some of these results are doubtful; see the notes after them.", "values": {"net_doping_per_cm3": [1e+18, 1e+19, 1e+20, 1e+21], "seebeck_coefficient_microvolt_per_K": {"300 K": [-575, -377, -183, -34], "600 K": [-641, -442, -245, -66], "900 K": [-676, -479, -281, -93]}, "seebeck_coefficient_with_scattering_by_density_of_states_microvolt_per_K": {"300 K": [-549, -353, -170, -29], "600 K": [-628, -430, -235, -57], "900 K": [-664, -467, -270, -81]}, "seebeck_coefficient_by_axis_microvolt_per_K": {"a": {"300 K": [-575, -378, -184, -34], "600 K": [-641, -443, -246, -66], "900 K": [-677, -479, -282, -94]}, "b": {"300 K": [-575, -377, -184, -34], "600 K": [-641, -443, -246, -66], "900 K": [-675, -479, -281, -93]}, "c": {"300 K": [-494, -296, -100, 7], "600 K": [-554, -355, -157, 0], "900 K": [-585, -391, -193, -26]}}, "conductivity_over_relaxation_time_1e18_per_ohm_m_s": {"300 K": [0.068, 0.68, 6.7, 61], "600 K": [0.065, 0.65, 6.5, 60], "900 K": [0.064, 0.63, 6.3, 59]}, "conductivity_over_relaxation_time_by_axis_1e18_per_ohm_m_s": {"a": {"300 K": [0.12, 1.1, 11, 100], "600 K": [0.11, 1.1, 11, 100], "900 K": [0.11, 1.1, 11, 100]}, "b": {"300 K": [0.087, 0.87, 8.6, 79], "600 K": [0.084, 0.84, 8.4, 78], "900 K": [0.082, 0.82, 8.1, 76]}, "c": {"300 K": [0.0017, 0.016, 0.12, 0.17], "600 K": [0.00084, 0.0082, 0.068, 0.17], "900 K": [0.00054, 0.0053, 0.046, 0.16]}}, "undoped_seebeck_coefficient_microvolt_per_K": {"600 K": -312, "900 K": -279}, "undoped_seebeck_coefficient_with_scattering_by_density_of_states_microvolt_per_K": {"600 K": -266, "900 K": -351}, "undoped_seebeck_coefficient_by_axis_microvolt_per_K": {"a": {"600 K": -879, "900 K": -554}, "b": {"600 K": 104, "900 K": -46}, "c": {"600 K": -49, "900 K": 309}}, "undoped_conductivity_over_relaxation_time_1e18_per_ohm_m_s": {"600 K": 2.4e-05, "900 K": 0.0037}, "undoped_conductivity_over_relaxation_time_by_axis_1e18_per_ohm_m_s": {"a": {"600 K": 3.1e-05, "900 K": 0.0052}, "b": {"600 K": 4.2e-05, "900 K": 0.006}, "c": {"600 K": 3.6e-07, "900 K": 5.2e-05}}, "undoped_carriers_of_each_sign_per_cm3": {"600 K": 230000000000000.0, "900 K": 3.8e+16}, "fermi_level_above_the_conduction_band_bottom_eV": {"300 K": [-0.11, -0.05, 0.02, 0.22], "600 K": [-0.27, -0.15, -0.02, 0.22], "900 K": [-0.44, -0.26, -0.08, 0.21]}, "conductivity_mass_in_electron_masses": {"300 K": [0.42, 0.42, 0.42, 0.46], "600 K": [0.43, 0.43, 0.43, 0.47], "900 K": [0.44, 0.44, 0.45, 0.48]}, "seebeck_mass_in_electron_masses": {"300 K": [1.9, 1.9, 1.8, 1.1], "600 K": [1.6, 1.6, 1.5, 1.1], "900 K": [1.4, 1.4, 1.4, 1.1]}, "highest_power_factor_over_relaxation_time_1e10_W_per_m_K2_s": {"300 K": 23, "600 K": 46, "900 K": 67}, "doping_at_that_power_factor_per_cm3": {"300 K": 1e+20, "600 K": 3e+20, "900 K": 4e+20}, "seebeck_coefficient_at_that_power_factor_microvolt_per_K": {"300 K": -162, "600 K": -168, "900 K": -171}, "gap_of_these_bands_eV": 1.39}, "structure": {"cell": {"a": 3.968, "b": 7.862, "c": 10.181}, "sites": [["K", "4i", 0, 0, 0.2946], ["Pt", "2b", 0, 0.5, 0.5], ["Te", "4g", 0, 0.2234, 0]], "relaxed_in": "r²SCAN+rVV10", "starting_structure": "a calculated one from the Materials Project"}, "ground_state": {"method": "r²SCAN+rVV10", "program": "dft", "energy_above_hull_meV_per_atom": 0, "magnetic_order": "none"}, "notes_on_the_results": {"notes": ["HSE06's levels were calculated at every k-point. A rough fit to them, from r²SCAN's bands, served only to choose the first of those k-points.", "The bands have a gap of 1.39 eV, against a gap of 0.98 eV in r²SCAN with spin–orbit coupling.", "Within 0.3 eV of their bottom, the conduction bands have minima at a point near k = (0.26, 0.5, 0) (4 valleys). Here k is in the reciprocal axes of the conventional cell. Valleys with a barrier of under 15 meV between them count as one. Where two bands cross, the interpolation can make the crossing look like a valley.", "The sums count the calculated bands' states within 1.2 eV of the band edges, with BoltzTraP2's limit on the Fermi function's argument (fd._FD_XMAX) set to 60. For the second set, our script finds the mean squared velocity at each energy in bins of 0.005 meV, on up to eight randomly shifted k-meshes.", "BoltzTraP2 interpolated the bands from 526 k-points that symmetry leaves distinct, and misses further points near the edges by about 1 meV. As a check, the sums were repeated with those further points in the interpolation, with other random shifts. That changes the given tables of Seebeck coefficients and conductivities by 1% or less, with a coefficient's size taken as at least 86 μV/K and at most 500.", "The undoped values hang on the gap, and the coefficient above all on the assumption that electrons and holes have the same relaxation time. At 600 and 900 K they hold only for a perfect crystal, since a real one's defects can outnumber so few carriers. At 300 K so few carriers cross the gap that they aren't given.", "The values without an axis are for grains of all orientations side by side. It can conduct under 5% as well along c as it does at best, so the coefficient there is of little use, and a few carriers of the other sign can set it."]}, "run_times": {"this_property": ["r²SCAN single point, 2 runs (5 atoms): 5 s (72 k-points) and 13 s (288 k-points) on 4 vCPUs (Intel Xeon).", "r²SCAN single point with band energies, 3 runs (5 atoms, 72 k-points): from 3 s (bands at 20 k-points) to 17 s (bands at 78 k-points) on 4 vCPUs, summing to 26 s.", "r²SCAN+SOC single point with band energies, 7 runs (5 atoms, 72 k-points): from 7 s (bands at 54 k-points) to 19 s (bands at 129 k-points) on 16 vCPUs (AMD EPYC), summing to 91 s.", "r²SCAN+SOC single point with band energies, 2 runs (5 atoms, 72 k-points): 18 s (bands at 4 k-points) and 19 s (bands at 12 k-points) on 4 vCPUs (Intel Xeon).", "Gaussian-process model of a hybrid's correction to the bands, 5 runs: 1 to 2 s each on 4 vCPUs (Intel Xeon), summing to 7 s.", "HSE06+SOC single point with band energies, 4 runs (5 atoms, 45 k-points, light settings): from 47 s (bands at 20 k-points) to 64 s (bands at 16 k-points) on 16 vCPUs (AMD EPYC), summing to 3.7 min.", "HSE06+SOC single point with band energies, 5 runs (5 atoms, 45 k-points, light settings): from 2.2 min (bands at 46 k-points) to 13 min (bands at 197 k-points) on 16 vCPUs (Intel Xeon), summing to 39 min.", "BoltzTraP2, band interpolation and Boltzmann transport, 2 runs (5 atoms, 4 bands): 10 s (566 irreducible k-points) and 14 s (526 irreducible k-points) on 4 vCPUs (AMD EPYC).", "BoltzTraP2, band interpolation and search for valleys (5 atoms, 4 bands, 526 irreducible k-points): 7 s on 4 vCPUs (AMD EPYC).", "Together these used 12 vCPU-hours."]}}